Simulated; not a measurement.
{"formula": "KCuBr2", "space_group": "Cmcm", "property": "spin–orbit splittings at the band edges", "method": {"name": "r²SCAN with spin–orbit coupling", "program": "dft", "known_error": "In our tests on 11 semiconductors with no atom heavier than tellurium, r²SCAN's split-off energies were typically 5% under the measured ones (in Carrier and Wei, arXiv:cond-mat/0403409), while its gaps are usually too narrow, and its spin splittings have had only one test against measurement (Sakano et al., arXiv:1205.3005)."}, "notes": ["The bands, and so the gap, were made self-consistent with spin–orbit coupling, with no atom moved.", "The crystal has an inversion, which with time reversal keeps every level twofold, so no band's spins are split.", "Coordinates of k are in the reciprocal axes of the conventional cell.", "The remaining notes are on the crystal's structure and ground state.", "r²SCAN binds monovalent Cu in halides too weakly against divalent Cu and the metal, by 0.3 to 0.5 eV for each Cu atom in our tests against measurement. So it makes the real CuCl, CuBr and CuI unstable, and halides with less Cu too stable.", "r²SCAN+rVV10 puts Cu's and Ag's filled d levels too high, so such a compound's gap is typically 1 to 2 eV too narrow, and can close."], "structure": {"cell": {"a": 4.176, "b": 14.241, "c": 7.374}, "sites": [["K", "4c", 0, 0.3795, 0.25], ["Cu", "4c", 0, 0.1177, 0.25], ["Br", "4a", 0, 0, 0], ["Br", "4c", 0, 0.7033, 0.25]], "relaxed_in": "r²SCAN+rVV10", "starting_structure": "a calculated one, made by putting other elements into a structure from the Materials Project or the Crystallography Open Database and relaxing it with the learned potential PET-OMat"}, "values": {"r²SCAN_gap_without_the_coupling_eV": 1.9, "r²SCAN_gap_with_the_coupling_eV": 1.89, "valence_top_at": "zone-boundary point k = (0, 1, 0)", "conduction_bottom_at": "Γ", "valence_spin_splitting_meV": 0, "valence_spin_splitting_coefficient_α_eV_Å": 0, "conduction_spin_splitting_meV": 0, "conduction_spin_splitting_coefficient_α_eV_Å": 0}, "ground_state": {"method": "r²SCAN+rVV10", "program": "dft", "energy_above_hull_meV_per_atom": 30, "magnetic_order": "none"}, "notes_on_the_results": {"notes": ["Without the coupling, neither edge is a threefold level that lies clear of the other bands, so no split-off energy is given."]}, "run_times": {"this_property": ["r²SCAN single point, 2 runs (8 atoms): 10 s (162 k-points) and 11 s (48 k-points) on 4 vCPUs.", "r²SCAN single point with band energies, 2 runs (8 atoms, 48 k-points): 6 s (bands at 8 k-points) and 10 s (bands at 72 k-points) on 4 vCPUs.", "r²SCAN+SOC single point with band energies (8 atoms, 48 k-points, with a search for the band edges over many further k-points): 11 s on 16 vCPUs (Intel Xeon).", "Together these used 5.4 vCPU-minutes."]}}